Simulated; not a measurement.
{"property": "hyperfine couplings of a paramagnetic defect, as ESR and ENDOR would see them", "host": "wurtzite GaN", "formula": "GaN", "defect": "O on a site of N next to a vacancy of Ga", "symbol": "O_N–v_Ga", "charge": 0, "spin_S": "1", "method": "Every coupling is calculated by DFT, and not measured, in the plane-wave PAW program VASP 6.6.1 (a patched build), with the tensors as in Szász, Hornos, Marsman and Gali (Phys. Rev. B 88, 075202). Each is under its method's name: the screened hybrid HSE06; DD-PBE0, an unscreened hybrid with a share of 1/ε∞ = 0.184 of exact exchange (with ε∞ from r²SCAN in our DFT code); the meta-GGA r²SCAN; or the GGA PBEsol. With less exact exchange a trapped carrier tends to spread further. The cell has 156 sites, on r²SCAN's lattice from our DFT code, with the Γ point alone, a cutoff of 405 eV and the PAW files Ga_d_GW, N and O. The starting structure and the spin came from an earlier search over sites, shapes and spins, in r²SCAN and HSE06 in our DFT code. HSE06 relaxed it at that spin, aiming at forces under 0.05 eV/Å. Each method was then made self-consistent at that one structure and spin, from HSE06's orbitals. To show the one k-point's error, which is probably smaller in the hybrids, PBEsol was also run on a 2×2×2 Monkhorst–Pack mesh. The contact term includes VASP's perturbative term for the core's polarisation at N and O, which VASP finds with a GGA's potential in every method. It leaves out the frozen core's polarisation at Ga. No zero-field splitting is given, since this method can't give one for spins on heavier atoms or on separate anions. The calculation is scalar-relativistic, with no spin–orbit coupling, and so has no g shift and no orbital term. It has no vibrations either. Nuclear spins, moments and abundances are from EasySpin's table, after Stone (IAEA INDC(NDS)-0658 and 0650).", "lab_check": "For nuclei other than transition-metal guests' own, the method passed its check against 73 measured couplings of 45 centres: HSE06's median error in a coupling's size was 7%, with 65 within 30%. DD-PBE0's was 7%, r²SCAN's 10% and PBEsol's 19%. HSE06's median error in 16 measured quadrupole couplings' sizes was 8%, and 58 of 71 centres had the point group of their source's model. Signs weren't checked, and many of the measured values were read from abstracts or from others' tables. Another 8 measured centres have no finished calculation.", "known_error": "In tests in HSE06 on a few centres, the largest coupling of the atom with the most spin changed by up to 7% in a cell twice as large (5 centres, in SiC, AlN, Si₃N₄ and HfO₂), by up to 3% with a higher cutoff and finer grids (9 centres), and by under 1% when relaxed further (10). In the first two of those tests, weaker couplings changed by up to 11% and 6%. All of those were at the Γ point. For five more centres in smaller cells of InGaZnO₄, In₂O₃ and ZnO, three of them at a mean-value point, the higher cutoff and finer grids changed none by over 4%. In narrower gaps the spin reaches further, and the errors are larger: for Se⁺ in Si, in PBEsol, 512 sites on a mesh changed the nearest Si's coupling by about 20%, and a weaker one by over a factor of two. Each PAW file was tested on a few small radicals or free ions, against all-electron X2C in PySCF in the same functional, with the coupling's operator by our own code. Each isotope below has VASP's error in a for the worst test with s-like spin, and for the worst with pure p or d spin, whose a comes from polarisation alone, where there was such a test. Those errors are percentages of the all-electron HSE06 value, and a positive one lies on the side away from zero. With p or d spin, much of r²SCAN's and PBEsol's difference from HSE06 in a is this error in the core's treatment, so b and the atoms' spins compare the functionals more fairly. The field gradients weren't tested in that way. Quadrupole couplings of B, Zn, Ga, Ge and In may be somewhat off. Searching 61 defects again, with three times the random moves, found a lower state at 7 of their 183 stable charges (4%).", "definitions": "Couplings are for H = S·A·I, with the state's whole spin S, and include the sign of the isotope's magnetic moment. The isotropic part a is the contact term. The axial part b is half of the dipolar principal value of largest size, so an axial tensor has a + 2b along its axis and a − b across it. At g = 2, 28.0 MHz splits a line by 1 mT. Vzz is the electric field gradient's principal value of largest size, and η is |Vxx − Vyy|/|Vzz|. In the methods other than HSE06, b and Vzz are from the principal values whose axes lie nearest to HSE06's. An atom's spin is the net spin, in electrons, of all the space that is nearer to it than to any other atom, so a vacancy's is shared among its neighbours. The parts by angular momentum are those within its PAW sphere, which misses much of a diffuse orbital and can take in some of a neighbour's. Places are in Å from the defect's middle. They and the axes are in the Cartesian frame of the primitive cell below. A small v is a vacancy.", "notes": ["Another state, with Sz = 0, was relaxed too, and in HSE06 lies 0.02 eV above this one, which is too close to tell which is the ground state. That one has opposed spins, and so is a mixture of spin states, whose own energies usually lie further apart."], "structure_in_HSE06": {"in_words": "One O lies on a 4-fold site of N, with 3 Ga at 1.90 to 1.91 Å. A 4-fold site of Ga is empty, 2.21 Å from the O.", "atoms_as_element_x_y_z_spin": ["O 0.00 1.04 -0.37 0.00", "Ga -1.61 1.74 0.37 0.00", "Ga 0.00 0.82 -2.26 0.00", "Ga 1.61 1.74 0.37 0.00", "N 0.00 -1.06 2.39 0.12", "N -1.80 -2.09 -0.35 0.84", "N 1.80 -2.09 -0.35 0.84"]}, "spin_on_all_atoms_by_element": {"HSE06": {"Ga": -0.03, "N": 2.02, "O": 0.0}, "DD-PBE0": {"Ga": -0.02, "N": 2.02, "O": 0.0}, "r²SCAN": {"Ga": -0.03, "N": 2.03, "O": 0.0}, "PBEsol": {"Ga": 0.01, "N": 1.99, "O": 0.0}, "PBEsol on the mesh": {"Ga": 0.02, "N": 1.98, "O": 0.0}}, "isotopes": {"¹⁷O": {"I": "5/2", "γ/2π_MHz/T": -5.774, "Q_barn": -0.0256, "natural_abundance_percent": 0.038, "tests_on_radicals": {"with s-like spin": {"all_electron_a_in_HSE06_MHz": -275, "VASP's_error_percent": {"HSE06": 3, "r²SCAN": 15, "PBEsol": 6}}, "with pure p spin": {"all_electron_a_in_HSE06_MHz": -58.8, "VASP's_error_percent": {"HSE06": 5, "r²SCAN": 69, "PBEsol": 19}}, "VASP's_error_in_b_in_HSE06_percent": 2}}, "¹⁴N": {"I": "1", "γ/2π_MHz/T": 3.078, "Q_barn": 0.02044, "natural_abundance_percent": 99.632, "tests_on_radicals": {"with s-like spin": {"all_electron_a_in_HSE06_MHz": 127, "VASP's_error_percent": {"HSE06": 2, "r²SCAN": 13, "PBEsol": 5}}, "with pure p spin": {"all_electron_a_in_HSE06_MHz": 26.2, "VASP's_error_percent": {"HSE06": 6, "r²SCAN": 67, "PBEsol": 22}}, "VASP's_error_in_b_in_HSE06_percent": 3}}, "⁶⁹Ga": {"I": "3/2", "γ/2π_MHz/T": 10.248, "Q_barn": 0.171, "natural_abundance_percent": 60.108, "tests_on_radicals": {"with s-like spin": {"all_electron_a_in_HSE06_MHz": 1783, "VASP's_error_percent": {"HSE06": -1, "r²SCAN": -3, "PBEsol": 0}}, "with pure p spin": {"all_electron_a_in_HSE06_MHz": -310, "VASP's_error_percent": {"HSE06": 22, "r²SCAN": 31, "PBEsol": 5}}, "VASP's_error_in_b_in_HSE06_percent": -2}}}, "about_the_shells": "No symmetry was imposed on the runs. The approximate point group has those of the crystal's operations that keep the nearby atoms within 0.07 Å (0.2 Å in a flexible network, if its bonds match), and the main spins and their couplings within 15%, in HSE06 or on a mesh if one was run. Spins and tensors are averaged over it, since the supercell and its k-point often have less symmetry than the defect. Where they split like nuclei by more than that, the group found is too low. A shell is the nuclei of one element that lie about as far from the defect's middle and whose principal values match within about 5% of the largest, by symmetry or by chance. Its values are their mean, and its place, neighbours and axis are those of one of them. Only the defect's own atoms, those with the most spin and the most strongly coupled are given, and none that lies nearly as close to the defect's image in the next cell. The values are for one frozen structure, whose spin can be gathered on fewer atoms than ESR finds. A real centre that hops or tunnels between like distortions shows their average, and one on another of the host's sites may differ.", "approximate_point_group": "Cs", "shells": [{"nucleus": "¹⁷O", "count": 1, "role": "the defect's own", "place_Å": "0.00 1.04 -0.37", "from_the_nearest_atom_with_the_most_spin_Å": 3.61, "neighbours": "3 Ga at 1.90 to 1.91 Å", "spin_on_each_atom": {"HSE06": 0.002, "DD-PBE0": 0.002, "r²SCAN": 0.002, "PBEsol": 0.003, "PBEsol on the mesh": 0.002}, "spin_in_its_sphere_in_HSE06": {"p": 0.002}, "isotropic_a_MHz": {"HSE06": 0.52, "DD-PBE0": 0.71, "r²SCAN": 0.77, "PBEsol": 0.68, "PBEsol on the mesh": 0.87}, "core's_part_of_a_in_HSE06_MHz": 0.2, "axial_b_MHz": {"HSE06": -0.29, "DD-PBE0": -0.26, "r²SCAN": -0.26, "PBEsol": -0.17, "PBEsol on the mesh": -0.16}, "principal_values_in_HSE06_MHz": [0.95, 0.67, -0.06], "axis_of_b_in_HSE06": "0.00 1.00 0.07", "quadrupole_coupling_eQVzz/h_MHz": {"HSE06": 5.75, "DD-PBE0": 5.76, "r²SCAN": 5.61, "PBEsol": 5.75, "PBEsol on the mesh": 5.73}, "η_in_HSE06": 0.03}, {"nucleus": "¹⁴N", "count": 2, "role": "the one with the most spin in HSE06", "place_Å": "-1.80 -2.09 -0.35", "neighbours": "3 Ga at 1.92 to 1.93 Å", "spin_on_each_atom": {"HSE06": 0.839, "DD-PBE0": 0.803, "r²SCAN": 0.778, "PBEsol": 0.646, "PBEsol on the mesh": 0.652}, "spin_in_its_sphere_in_HSE06": {"s": 0.023, "p": 0.533}, "isotropic_a_MHz": {"HSE06": 18.2, "DD-PBE0": 16.5, "r²SCAN": 29.1, "PBEsol": 11.8, "PBEsol on the mesh": 11.9}, "core's_part_of_a_in_HSE06_MHz": -19.4, "axial_b_MHz": {"HSE06": 19.0, "DD-PBE0": 18.4, "r²SCAN": 18.0, "PBEsol": 14.5, "PBEsol on the mesh": 14.7}, "principal_values_in_HSE06_MHz": [56.2, -0.93, -0.79], "axis_of_b_in_HSE06": "0.81 0.47 0.34", "quadrupole_coupling_eQVzz/h_MHz": {"HSE06": 4.17, "DD-PBE0": 3.9, "r²SCAN": 3.64, "PBEsol": 2.49, "PBEsol on the mesh": 2.54}, "η_in_HSE06": 0.04}, {"nucleus": "⁶⁹Ga", "count": 2, "place_Å": "1.58 -3.85 0.40", "from_the_nearest_atom_with_the_most_spin_Å": 1.92, "neighbours": "4 N at 1.92 to 1.95 Å", "spin_on_each_atom": {"HSE06": -0.005, "DD-PBE0": -0.005, "r²SCAN": -0.007, "PBEsol": -0.002, "PBEsol on the mesh": -0.002}, "spin_in_its_sphere_in_HSE06": {"s": -0.006, "p": -0.011, "d": 0.009}, "isotropic_a_MHz": {"HSE06": -51.2, "DD-PBE0": -48.7, "r²SCAN": -51.4, "PBEsol": -41.4, "PBEsol on the mesh": -40.6}, "axial_b_MHz": {"HSE06": 0.41, "DD-PBE0": 0.37, "r²SCAN": 0.53, "PBEsol": 0.81, "PBEsol on the mesh": 0.76}, "principal_values_in_HSE06_MHz": [-51.9, -51.3, -50.4], "axis_of_b_in_HSE06": "0.89 0.00 -0.46", "quadrupole_coupling_eQVzz/h_MHz": {"HSE06": 11.2, "DD-PBE0": 11.0, "r²SCAN": 10.7, "PBEsol": 10.5, "PBEsol on the mesh": 10.4}, "η_in_HSE06": 0.24}, {"nucleus": "⁶⁹Ga", "count": 2, "place_Å": "-3.21 -1.01 0.40", "from_the_nearest_atom_with_the_most_spin_Å": 1.92, "neighbours": "4 N at 1.92 to 1.95 Å", "spin_on_each_atom": {"HSE06": -0.005, "DD-PBE0": -0.004, "r²SCAN": -0.006, "PBEsol": -0.001, "PBEsol on the mesh": -0.001}, "spin_in_its_sphere_in_HSE06": {"s": -0.006, "p": -0.011, "d": 0.009}, "isotropic_a_MHz": {"HSE06": -50.6, "DD-PBE0": -47.9, "r²SCAN": -50.7, "PBEsol": -40.4, "PBEsol on the mesh": -40.3}, "axial_b_MHz": {"HSE06": 0.4, "DD-PBE0": 0.34, "r²SCAN": 0.45, "PBEsol": 0.14, "PBEsol on the mesh": 0.18}, "principal_values_in_HSE06_MHz": [-51.3, -50.6, -49.8], "quadrupole_coupling_eQVzz/h_MHz": {"HSE06": 10.9, "DD-PBE0": 10.7, "r²SCAN": 10.3, "PBEsol": 10.2, "PBEsol on the mesh": 10.1}, "η_in_HSE06": 0.38}, {"nucleus": "⁶⁹Ga", "count": 2, "place_Å": "-1.59 -1.96 -2.27", "from_the_nearest_atom_with_the_most_spin_Å": 1.93, "neighbours": "4 N at 1.93 to 1.94 Å", "spin_on_each_atom": {"HSE06": -0.001, "DD-PBE0": -0.001, "r²SCAN": -0.003, "PBEsol": 0.002, "PBEsol on the mesh": 0.002}, "spin_in_its_sphere_in_HSE06": {"s": -0.005, "p": -0.009, "d": 0.01}, "isotropic_a_MHz": {"HSE06": -48.4, "DD-PBE0": -46.0, "r²SCAN": -49.5, "PBEsol": -39.2, "PBEsol on the mesh": -39.2}, "axial_b_MHz": {"HSE06": 1.88, "DD-PBE0": 1.86, "r²SCAN": 1.75, "PBEsol": 1.8, "PBEsol on the mesh": 1.78}, "principal_values_in_HSE06_MHz": [-51.0, -49.6, -44.7], "axis_of_b_in_HSE06": "0.68 0.38 -0.62", "quadrupole_coupling_eQVzz/h_MHz": {"HSE06": 8.25, "DD-PBE0": 7.82, "r²SCAN": 7.21, "PBEsol": 6.06, "PBEsol on the mesh": 6.22}, "η_in_HSE06": 0.39}, {"nucleus": "¹⁴N", "count": 1, "place_Å": "0.00 -1.06 2.39", "from_the_nearest_atom_with_the_most_spin_Å": 3.44, "neighbours": "3 Ga at 1.87 to 1.88 Å", "spin_on_each_atom": {"HSE06": 0.121, "DD-PBE0": 0.162, "r²SCAN": 0.199, "PBEsol": 0.287, "PBEsol on the mesh": 0.291}, "spin_in_its_sphere_in_HSE06": {"s": 0.007, "p": 0.087}, "isotropic_a_MHz": {"HSE06": 8.54, "DD-PBE0": 9.64, "r²SCAN": 13.1, "PBEsol": 11.7, "PBEsol on the mesh": 12.3}, "core's_part_of_a_in_HSE06_MHz": -3.1, "axial_b_MHz": {"HSE06": 2.96, "DD-PBE0": 3.89, "r²SCAN": 4.69, "PBEsol": 6.39, "PBEsol on the mesh": 6.5}, "principal_values_in_HSE06_MHz": [14.5, 5.8, 5.36], "axis_of_b_in_HSE06": "0.00 0.14 0.99", "quadrupole_coupling_eQVzz/h_MHz": {"HSE06": -1.2, "DD-PBE0": -0.91, "r²SCAN": -0.66, "PBEsol": 0.36, "PBEsol on the mesh": 0.34}, "η_in_HSE06": 0.02}, {"nucleus": "⁶⁹Ga", "count": 1, "place_Å": "0.00 0.74 2.92", "from_the_nearest_atom_with_the_most_spin_Å": 4.68, "neighbours": "4 N at 1.88 to 1.99 Å", "spin_on_each_atom": {"HSE06": 0.001, "DD-PBE0": 0.001, "r²SCAN": 0.001, "PBEsol": 0.003, "PBEsol on the mesh": 0.004}, "spin_in_its_sphere_in_HSE06": {"s": -0.001, "d": 0.002}, "isotropic_a_MHz": {"HSE06": -9.27, "DD-PBE0": -11.3, "r²SCAN": -16.6, "PBEsol": -17.3, "PBEsol on the mesh": -16.9}, "axial_b_MHz": {"HSE06": 0.66, "DD-PBE0": 0.84, "r²SCAN": 0.88, "PBEsol": 1.25, "PBEsol on the mesh": 1.27}, "principal_values_in_HSE06_MHz": [-10.0, -9.81, -7.96], "axis_of_b_in_HSE06": "0.00 1.00 0.05", "quadrupole_coupling_eQVzz/h_MHz": {"HSE06": -24.4, "DD-PBE0": -23.4, "r²SCAN": -22.2, "PBEsol": -20.4, "PBEsol on the mesh": -20.4}, "η_in_HSE06": 0.09}, {"nucleus": "⁶⁹Ga", "count": 2, "place_Å": "1.56 -1.95 2.93", "from_the_nearest_atom_with_the_most_spin_Å": 3.3, "neighbours": "4 N at 1.87 to 1.99 Å", "spin_on_each_atom": {"HSE06": -0.002, "DD-PBE0": -0.002, "r²SCAN": -0.002, "PBEsol": 0.001, "PBEsol on the mesh": 0.001}, "spin_in_its_sphere_in_HSE06": {"s": -0.001, "p": -0.001, "d": 0.001}, "isotropic_a_MHz": {"HSE06": -9.15, "DD-PBE0": -11.2, "r²SCAN": -16.2, "PBEsol": -18.5, "PBEsol on the mesh": -18.1}, "axial_b_MHz": {"HSE06": -0.23, "DD-PBE0": -0.3, "r²SCAN": -0.35, "PBEsol": -0.75, "PBEsol on the mesh": -0.76}, "principal_values_in_HSE06_MHz": [-9.6, -9.14, -8.71], "quadrupole_coupling_eQVzz/h_MHz": {"HSE06": -24.5, "DD-PBE0": -23.6, "r²SCAN": -22.5, "PBEsol": -20.7, "PBEsol on the mesh": -20.6}, "η_in_HSE06": 0.12}], "agreement_between_methods": {"about": "Each is against HSE06. The overlap is 1 − Σ|s − s′|/Σ(|s| + |s′|) over all atoms, and is 1 where their spins are the same. The counts and the mean are over the shells above that have a principal value of 5 MHz or more in HSE06, and the mean is of the changes' sizes, in the principal value whose axis lies nearest to that of HSE06's largest.", "DD-PBE0": {"overlap_of_the_atoms'_spins": 0.97, "shells_with_the_same_sign_of_a": "7 of 7", "same_strongest_shell": true, "mean_change_in_the_largest_principal_value_percent": 12}, "r²SCAN": {"overlap_of_the_atoms'_spins": 0.94, "shells_with_the_same_sign_of_a": "7 of 7", "same_strongest_shell": true, "mean_change_in_the_largest_principal_value_percent": 32}, "PBEsol": {"overlap_of_the_atoms'_spins": 0.81, "shells_with_the_same_sign_of_a": "7 of 7", "same_strongest_shell": false, "mean_change_in_the_largest_principal_value_percent": 51}}, "host_crystal": {"space_group": "P6_3mc", "primitive_cell_Å": ["3.1839 0.0000 0.0000", "-1.5920 2.7574 0.0000", "0.0000 0.0000 5.1846"], "supercell_matrix": [[3, -1, 1], [-2, -3, 2], [1, -2, -2]], "nearest_image_Å": 12.6}, "run_times": ["a rough start in PBEsol or PBEsol+U, an HSE06 relaxation, and the couplings in HSE06 and then in the three other methods, and in PBEsol on a mesh, in VASP (155 atoms): 5,499 s on 32 vCPUs (AMD EPYC).", "a rough start in PBEsol or PBEsol+U and an HSE06 relaxation of the other state, in VASP (155 atoms): 4,292 s on 32 vCPUs (AMD EPYC)."]}